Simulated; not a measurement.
{"material": "amorphous Si₄₄Se₅₆", "family": "infrared chalcogenide glasses", "design": {"base": "Se", "second": "Si", "second_percent": 44, "third": null, "third_percent": 0, "fourth": null, "fourth_percent": 0}, "nominal_atomic_percent": {"Se": 56.0, "Si": 44.0}, "method": "One cell of this glass, which learned potentials quenched from the melt and DFT then relaxed. One cell's values scatter about the glass's. The melts were cooled under a load, which was chosen to bring six trial glasses near their measured densities. So fast a quench leaves more disorder than a real glass has, and the composition may really crystallise or unmix. VASP then calculated the cells in r²SCAN+rVV10 at one k-point, without spin. A cell counts as relaxed if no force is over 0.15 eV/Å. A learned potential proposes how the ions follow a strain or a field, and directions in which it slides are pinned. That can leave one cell's modulus a fifth too high. The moduli are Voigt's averages, an upper bound. Neighbours are counted within 0.4 Å of the sum of their covalent radii but not across four-membered rings, and their means are over the atoms. The mean bond length averages each kind of bond's median. The formation energy is from the elements' crystals and molecules, whose runs had their own cutoff and k-meshes, with no correction. The electrons' responses are plain r²SCAN's. The spectrum is of independent electrons on a finer mesh, with the empty bands raised by HSE06's shift. Tauc's line is fitted where α is 100,000 to 400,000 per cm. The index is at 1550 nm, from that spectrum alone. The index leaves out the defects' absorption, below the Tauc gap or under 0.25 eV in r²SCAN. A nearly gapless cell's index can be a fifth from the others'.", "check_against_measurements": {"summary": "Against measurements on chalcogenide films and glasses, this method's mean error, and its root-mean-square error in a change, were: density 3% low and 4% (32 cases, and 1 with no value); Young's modulus 14% low and 20% (32 cases); index 7% high and 11% (18 cases); dielectric constant κ 4% high and 24% (8 cases, and 2 with no value); Tauc gap 22% low and 29% (27 cases). Over amorphous materials of all sorts, they were 1% high and 2% for 50 bond lengths, and 1% high and 13% for 53 coordination numbers. Between like materials the Tauc gap did no better than predicting no change. There were too few cases to judge dielectric constant κ. No formation energy or thermal conductivity was compared.", "properties": {"density": {"bar": "met", "least_change_taken_as_resolved": "10%"}, "Young's modulus": {"bar": "missed, with an error in a change of 20%, against a bar of 13% and 44% for predicting no change", "least_change_taken_as_resolved": "22%"}, "refractive index": {"bar": "missed, with an error in a change of 11%, against a bar of 3.5% and 22% for predicting no change", "least_change_taken_as_resolved": "13%"}, "mean bond length": {"bar": "missed, with an error in a change of 2.7% among films, against a bar of 2% and 22% for predicting no change", "least_change_taken_as_resolved": "4%"}, "mean coordination number": {"bar": "missed, with an error in a change of 13% (15% among films), against a bar of 10% and 69% for predicting no change", "least_change_taken_as_resolved": "17%"}}, "failed": {"Tauc gap, between like materials": "an error in a change of 29%, against a bar of 9% and 24% for predicting no change"}}, "atoms_in_the_cell": {"Se": 56, "Si": 44}, "density_g_per_cm3": 3.117, "youngs_modulus_gpa": 20.709, "mean_coordination": 2.88, "mean_bond_length_angstrom": 2.311, "formation_energy_ev_per_atom": -0.297, "bulk_modulus_gpa": 14.65, "shear_modulus_gpa": 8.189, "failures": [], "structure_from_the_learned_potential": {"cubic_cell_side_angstrom": 14.336, "positions_angstrom": {"Se": [[13.361, 7.816, 6.104], [4.369, 0.181, 12.833], [6.482, 3.333, 0.291], [13.826, 9.576, 2.818], [4.439, 11.214, 10.47], [13.205, 4.888, 8.087], [10.609, 1.648, 8.399], [3.253, 2.528, 10.52], [9.906, 11.208, 2.941], [0.466, 11.21, 6.113], [8.474, 7.09, 7.508], [7.049, 1.904, 6.041], [9.833, 1.145, 3.774], [7.947, 1.782, 11.166], [4.876, 7.435, 9.08], [8.616, 4.915, 4.176], [6.242, 12.55, 0.737], [9.158, 9.989, 13.156], [3.619, 11.163, 3.22], [3.706, 0.697, 2.228], [12.231, 5.64, 3.105], [10.79, 13.465, 11.123], [10.285, 3.62, 1.014], [13.102, 10.592, 13.358], [0.424, 11.494, 9.823], [2.302, 11.382, 13.71], [14.156, 0.833, 10.565], [0.401, 4.603, 10.887], [10.053, 10.579, 6.944], [6.32, 13.269, 4.146], [11.288, 2.5, 12.09], [9.653, 14.111, 0.162], [12.036, 2.901, 5.433], [13.259, 13.199, 3.685], [2.483, 8.219, 4.991], [11.68, 9.473, 10.395], [3.392, 4.492, 1.495], [1.15, 4.32, 4.918], [2.978, 13.786, 8.673], [5.912, 3.876, 8.916], [0.078, 5.763, 14.18], [2.489, 4.955, 7.736], [0.311, 7.906, 11.071], [0.282, 2.539, 1.586], [5.236, 5.257, 12.242], [1.979, 8.319, 1.371], [5.389, 7.785, 2.572], [13.229, 14.112, 14.053], [5.261, 5.935, 5.667], [11.377, 7.37, 13.803], [9.744, 5.07, 10.245], [5.145, 9.017, 13.498], [1.822, 0.61, 5.445], [13.355, 14.284, 7.406], [6.707, 9.679, 5.492], [7.802, 6.524, 0.148]], "Si": [[7.559, 3.689, 7.39], [9.402, 1.559, 1.578], [11.001, 10.313, 4.828], [8.508, 4.36, 14.093], [1.466, 4.485, 12.91], [3.57, 10.083, 12.224], [2.479, 4.632, 9.974], [9.124, 9.06, 2.475], [13.775, 9.999, 11.245], [2.395, 13.31, 12.514], [3.495, 5.438, 13.723], [1.049, 4.71, 1.606], [0.132, 5.746, 3.46], [9.126, 3.61, 11.879], [1.722, 1.275, 9.323], [1.364, 2.34, 13.913], [8.755, 8.886, 6.078], [9.404, 8.19, 0.258], [7.474, 5.563, 6.088], [5.835, 11.503, 2.742], [9.732, 3.795, 8.249], [5.92, 14.309, 2.166], [3.449, 1.453, 0.129], [7.193, 1.956, 1.992], [11.639, 6.547, 5.143], [13.977, 3.516, 6.443], [8.051, 2.617, 4.119], [13.214, 11.036, 4.477], [3.284, 7.714, 13.968], [0.654, 1.551, 7.207], [3.798, 6.42, 10.814], [11.356, 4.7, 6.701], [4.711, 5.532, 7.839], [10.057, 1.183, 10.502], [11.302, 9.369, 12.645], [2.487, 12.412, 10.384], [10.168, 8.185, 4.383], [0.128, 13.416, 5.621], [0.61, 0.509, 12.677], [2.443, 8.112, 11.846], [3.451, 8.902, 3.023], [6.875, 9.438, 3.206], [11.291, 0.29, 13.042], [0.336, 7.949, 4.228]]}}, "structure_relaxed_by_dft": {"cubic_cell_side_angstrom": 14.445, "positions_angstrom": {"Se": [[13.447, 7.788, 6.093], [4.363, 14.414, 12.886], [5.812, 2.698, 0.053], [13.935, 9.642, 2.839], [4.324, 11.233, 10.53], [13.258, 4.844, 8.119], [10.725, 1.718, 8.432], [3.364, 2.519, 10.549], [10.005, 11.281, 3.039], [0.46, 11.283, 6.172], [8.565, 7.104, 7.5], [6.986, 2.04, 5.956], [9.685, 1.388, 3.63], [8.179, 2.051, 11.279], [4.933, 7.456, 9.246], [8.49, 5.074, 4.074], [6.398, 12.576, 0.808], [9.332, 10.253, 13.384], [3.689, 11.17, 3.235], [3.734, 0.444, 2.25], [12.326, 5.595, 3.102], [10.934, 13.749, 11.221], [10.288, 3.807, 0.832], [13.264, 10.83, 13.417], [0.4, 11.492, 9.83], [2.254, 11.373, 13.791], [14.359, 0.837, 10.76], [0.497, 4.614, 11.051], [10.187, 10.569, 6.989], [6.422, 13.236, 4.232], [11.554, 2.649, 12.124], [9.742, 14.435, 0.113], [12.17, 2.874, 5.412], [13.262, 13.265, 3.822], [2.454, 8.257, 4.998], [11.775, 9.516, 10.579], [3.394, 4.65, 1.633], [1.165, 4.373, 4.995], [2.934, 13.842, 8.774], [6.075, 3.965, 8.984], [0.054, 5.645, 14.315], [2.541, 4.994, 7.846], [0.262, 7.945, 11.266], [0.471, 2.475, 1.653], [5.259, 5.29, 12.418], [1.986, 8.423, 1.352], [5.435, 7.801, 2.616], [13.314, 14.35, 14.202], [5.26, 6.056, 5.773], [11.546, 7.637, 14.093], [9.983, 5.18, 10.105], [5.128, 9.019, 13.562], [1.754, 0.582, 5.513], [13.461, 14.389, 7.544], [6.805, 9.693, 5.537], [7.897, 6.77, 0.043]], "Si": [[7.621, 3.743, 7.354], [9.306, 1.838, 1.408], [11.132, 10.326, 4.879], [8.398, 4.531, 14.051], [1.542, 4.42, 13.099], [3.526, 10.094, 12.315], [2.553, 4.631, 10.09], [9.196, 9.154, 2.528], [13.886, 10.076, 11.349], [2.371, 13.333, 12.636], [3.517, 5.458, 13.91], [1.06, 4.691, 1.672], [0.114, 5.753, 3.495], [9.388, 3.915, 11.947], [1.759, 1.26, 9.448], [1.683, 2.275, 14.135], [8.866, 8.906, 6.093], [9.494, 8.379, 0.301], [7.485, 5.64, 6.077], [5.915, 11.516, 2.783], [9.815, 3.835, 8.218], [5.973, 14.312, 2.271], [3.849, 1.405, 0.177], [7.02, 1.942, 1.848], [11.721, 6.534, 5.117], [14.091, 3.494, 6.476], [7.873, 2.778, 3.971], [13.326, 11.074, 4.534], [3.281, 7.734, 14.081], [0.661, 1.544, 7.318], [3.824, 6.435, 10.959], [11.452, 4.677, 6.672], [4.772, 5.578, 7.946], [10.243, 1.378, 10.592], [11.437, 9.573, 12.844], [2.39, 12.469, 10.489], [10.286, 8.231, 4.389], [0.066, 13.496, 5.738], [0.695, 0.52, 12.899], [2.423, 8.112, 11.955], [3.473, 8.92, 3.03], [6.926, 9.446, 3.247], [11.425, 0.494, 13.132], [0.317, 7.972, 4.213]]}}, "run_times": ["melt and quench on a learned NEP in LAMMPS, and an anneal on PET-MAD-S 1.6, 6 runs (100 atoms): 1,025 to 1,618 s each on 4 vCPUs (AMD EPYC).", "r²SCAN+rVV10 relaxation in VASP, 6 runs (100 atoms): 520 to 2,048 s each on 16 vCPUs (AMD EPYC, Intel Xeon).", "r²SCAN response to a field in VASP, 4 runs (100 atoms): 1,579 to 2,584 s each on 16 vCPUs (AMD EPYC, Intel Xeon).", "r²SCAN+rVV10 force constants in VASP, 4 runs (100 atoms): 513 to 902 s each on 16 vCPUs (AMD EPYC, Intel Xeon).", "r²SCAN+rVV10 elastic constants in VASP, 6 runs (100 atoms): 1,045 to 1,796 s each on 16 vCPUs (AMD EPYC, Intel Xeon).", "HSE06 levels in VASP, 4 runs (100 atoms): 82 to 238 s each on 16 vCPUs (AMD EPYC, Intel Xeon).", "r²SCAN optical spectrum in VASP, 4 runs (100 atoms): 443 to 926 s each on 16 vCPUs (AMD EPYC, Intel Xeon)."]}